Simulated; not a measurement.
{"formula": "Sr2ZnSbP", "space_group": "P2_1/m", "property": "point defect", "of": {"defect": "Sr on Zn's site"}, "method": {"name": "HSE06 supercell at one k-point, with the atoms held where r²SCAN+rVV10 left them after a search in PBEsol, and corrected for its size", "program": "VASP 6.6.1, with our DFT code for the band gap and the permittivities, and pydefect 0.10.1 for the correction"}, "notes": ["Charges from +2 to −2 were calculated, in a supercell of 50 atoms whose images lie 11.1 Å apart. There, at one mean-value k-point, away from Γ, VASP relaxed 17 defect structures with PBEsol, and then, with r²SCAN+rVV10, the best at each charge that the defect held. A relaxation stops, often at its first step in the second functional, once it is predicted to gain under 4 meV more in the first or 8 meV in the second, and that gain is counted. One that runs out of steps may have up to 50 meV left. The size correction (after Kumagai and Oba) uses a static permittivity of 12.8 to 18.1 by axis.", "An electron that might trap itself beside it wasn't sought. Only the nearest neighbours are listed, so longer bonds may be left out.", "The remaining notes are on the crystal's structure and ground state.", "Without spin–orbit coupling, a narrow gap in r²SCAN+rVV10 of a compound of Sb, Te, Hg or Tl can be too wide as well as too narrow."], "values": {"host_band_gap_eV": 0.99, "stable_charges": [0], "transition_levels": []}, "structure": {"cell": {"a": 7.528, "b": 4.423, "c": 9.309, "beta": 106.76}, "sites": [["Sr", "2e", 0.1894, 0.25, 0.3951], ["Sr", "2e", 0.2263, 0.25, 0.9698], ["Zn", "2e", 0.5143, 0.25, 0.7379], ["Sb", "2e", 0.6901, 0.25, 0.3018], ["P", "2e", 0.8259, 0.25, 0.8234]], "relaxed_in": "r²SCAN+rVV10", "starting_structure": "a calculated one from the Alexandria database"}, "ground_state": {"method": "r²SCAN+rVV10", "program": "our DFT code", "energy_above_hull_meV_per_atom": 9, "magnetic_order": "none"}, "notes_on_the_results": {"notes": ["VASP then ran HSE06 on one of the defect's structures and on the perfect cell, with the atoms held. Those are the states that were stable in r²SCAN or might become so, and the hybrid hasn't tested any other charge. The valence-band top is the perfect cell's highest level, moved by r²SCAN's step from its k-point to the true top, and the gap of 1.0 eV is HSE06's by our DFT code. These values leave out spin–orbit coupling, which narrows the ground state's gap by 0.03 eV.", "The defect is neutral at every Fermi level, with no level found in the gap. No positive state was found to be stable in the gap. No negative state was found to be stable in the gap.", "Counting from the valence-band top, the study from r²SCAN+rVV10's energies, in the same gap, has no level in the gap.", "At a charge of 0, it has 1 P at 2.77 Å, 3 Sb at 3.17 to 3.42 Å and 1 Sr at 3.18 Å, where Zn had 1 P at 2.25 Å and 2 Sb at 2.66 Å, and lies 1.3 Å off the site."], "on_the_method": {"known_error": "This sort of defect wasn't checked systematically, but donors' levels deeper than 0.1 eV were 0.3 eV from measured ones on average, and anion vacancies' 0.5 eV."}}, "run_times": {"this_property": ["Our DFT code, r²SCAN single point, 2 runs (10 atoms): 16 s (36 k-points) and 20 s (140 k-points) on 4 vCPUs (AMD EPYC).", "Our DFT code, r²SCAN single point with band energies (10 atoms, 72 k-points, bands at 134 k-points): 14 s on 16 vCPUs (AMD EPYC).", "Our DFT code, r²SCAN single point with band energies, 2 runs (10 atoms, 72 k-points): 12 s (bands at 16 k-points) and 14 s (bands at 15 k-points) on 4 vCPUs (AMD EPYC).", "Our DFT code, HSE06 single point with band energies (10 atoms, 48 k-points, bands at 1 k-point): 1.7 min on 16 vCPUs (Intel Xeon).", "Our DFT code, r²SCAN single point with band energies (10 atoms, 72 k-points, bands at 4 k-points): 16 s on 4 vCPUs (Intel Xeon).", "Our DFT code, r²SCAN DFPT Γ-point phonons, permittivity and Born charges with their ground state (10 atoms, 72 k-points, 216-point k-mesh for the density and further k-points of its own for the field's response): 2.6 min on 16 vCPUs (Intel Xeon).", "pydefect, finite-size charge corrections, 14 runs: 1 to 2 s each on 4 vCPUs (AMD EPYC), summing to 21 s.", "Its runs, timed or not, include those on the perfect crystal, and the semilocal search for the defect's structures."]}}